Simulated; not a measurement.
{"formula": "HgO", "space_group": "Pnma", "property": "surface energy and band edges", "of": {"face": "(0 2 1)", "termination": "O, with 2 Hg at 0.73 Å beneath it as cut"}, "method": {"name": "r²SCAN+rVV10 on a slab, with HSE06 for the band edges that are marked so", "program": "dft", "known_error": "In our tests on ten faces, ionisation energies were on average 0.4 eV off in HSE06 and 0.8 in r²SCAN, and up to 1.1 and 1.7 too low (MgO), and seven faces' affinities 0.3 and 0.4 eV off on average, and up to 0.9 and 1.2; the surface energy is untested."}, "notes": ["Layers, chains or molecules can stay where the learned potential left them, with forces under the limit, so the outer atoms' moves are unsure.", "The cut isn't flat, but goes round some atoms.", "The cut breaks only long contacts, 27.0 Hg–O (2.81 to 2.87 Å) per nm², for the two new faces together.", "The slab is bare and stoichiometric. A learned potential (PET-OMat) chose its cut and starting positions, from which r²SCAN+rVV10 relaxed it, with its middle held. A reconstruction may have been missed.", "The values leave out spin–orbit coupling.", "The remaining notes are on the crystal's structure and ground state.", "The gap in r²SCAN+rVV10 is typically 20 to 30% too narrow, by our tests."], "values": {"surface_energy_J_per_m2": 0.49, "ionisation_energy_eV": 6.17, "electron_affinity_eV": 4.67, "ionisation_energy_hse06_eV": 6.76, "electron_affinity_hse06_eV": 4.37, "gap_at_face_eV": 1.5, "tensile_surface_stress_averaged_over_directions_N_per_m": 0.2, "outer_atoms_move_out_from_slab_middle_A": {"O": -0.13}}, "structure": {"cell": {"a": 6.642, "b": 5.484, "c": 3.519}, "sites": [["Hg", "4c", 0.1146, 0.25, 0.249], ["O", "4c", 0.3636, 0.25, 0.5857]], "relaxed_in": "r²SCAN+rVV10", "starting_structure": "a measured one from the Crystallography Open Database", "slab": {"atoms": 64, "thickness_A": 17.3, "surface_cell": {"a": 6.64, "b": 8.92, "gamma": 90.0}}}, "ground_state": {"method": "r²SCAN+rVV10", "program": "dft", "energy_above_hull_meV_per_atom": 0, "magnetic_order": "none"}, "run_times": {"this_property": ["The learned potential PET-OMat, first guess at the structure, which DFT may not use (8 atoms): 10 s on 4 vCPUs (AMD EPYC).", "The learned potential PET-OMat, screening and relaxations of candidate slabs, 3 runs (at most 128 atoms): from 59 s (1 face) to 4.4 min (14 faces) on 16 vCPUs (AMD EPYC), summing to 6.7 min.", "r²SCAN+rVV10 relaxation in a fixed cell, 6 runs (cell with vacuum): from 11 s (24 atoms, 15 k-points, 3 steps) to 38 s (64 atoms, 6 k-points, 4 steps) on 16 vCPUs, summing to 2.0 min.", "r²SCAN+rVV10 single point, 7 runs (cell with vacuum): from 9 s (24 atoms, 24 k-points) to 33 s (64 atoms, 12 k-points) on 16 vCPUs (AMD EPYC), summing to 2.3 min.", "r²SCAN+rVV10 single point, 5 runs: from 6 s (8 atoms, 120 k-points) to 26 s (32 atoms, 4 k-points, cell with vacuum) on 4 vCPUs (AMD EPYC), summing to 64 s.", "r²SCAN+rVV10 single point with band energies, 3 runs (cell with vacuum): from 25 s (32 atoms, 24 k-points, bands at 28 k-points) to 77 s (64 atoms, 12 k-points, bands at 20 k-points) on 16 vCPUs (AMD EPYC), summing to 2.4 min.", "r²SCAN+rVV10 single point with band energies, 2 runs (8 atoms, bands at 1 k-point): 6 s (72 k-points) and 7 s (128 k-points) on 4 vCPUs (AMD EPYC).", "HSE06 single point with band energies (8 atoms, 128 k-points, bands at 3 k-points): 30 s on 16 vCPUs (Intel Xeon).", "HSE06 single point, 3 runs (cell with vacuum): from 1.9 min (24 atoms, 8 k-points) to 13 min (40 atoms, 4 k-points) on 16 vCPUs (AMD EPYC), summing to 18 min.", "Together these used 8.7 vCPU-hours.", "These runs were for 3 cuts of its faces together."]}}